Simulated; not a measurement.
{"formula": "Ba8SrPt4", "space_group": "C2/m", "property": "electric field gradients and quadrupole couplings", "method": {"name": "r²SCAN", "program": "dft", "known_error": "These runs use's own PAW data, which differ from the ground state's."}, "notes": ["The gradients are for atoms at rest. Vzz is the tensor's principal value of largest size. A coupling is the size of eQVzz/h, for the isotope's tabulated quadrupole moment Q (Stone, IAEA, INDC(NDS)-0833, 2021). A site's number counts its element's sites in the structure's order.", "Spin–orbit coupling is left out, which can move the gradients at and beside Pt. In our tests it moved some heavy elements' by next to nothing, and Bi's in Bi₂Se₃ by over half."], "caution": "Some of these results are doubtful; see the notes after them.", "structure": {"cell": {"a": 22.536, "b": 4.604, "c": 15.458, "beta": 131.91}, "sites": [["Ba", "4i", 0.04, 0, 0.7334], ["Ba", "4i", 0.2913, 0, 0.9336], ["Ba", "4i", 0.336, 0, 0.6518], ["Ba", "4i", 0.3585, 0, 0.3994], ["Sr", "2a", 0, 0, 0], ["Pt", "4i", 0.148, 0, 0.4696], ["Pt", "4i", 0.3356, 0, 0.1746]], "relaxed_in": "r²SCAN", "starting_structure": "a calculated one from the Alexandria database"}, "values": {"sites": {"Ba1": {"Vzz_1e21_V_per_m2": 5.67, "asymmetry": 0.93, "isotope": "137Ba", "quadrupole_coupling_size_MHz": 32.4, "highest_NQR_line_MHz": 18.4}, "Ba2": {"Vzz_1e21_V_per_m2": 1.34, "asymmetry": 0.34, "isotope": "137Ba", "quadrupole_coupling_size_MHz": 7.62, "highest_NQR_line_MHz": 3.88}, "Ba3": {"Vzz_1e21_V_per_m2": 0.7, "asymmetry": 0.54, "isotope": "137Ba", "quadrupole_coupling_size_MHz": 4.01, "highest_NQR_line_MHz": 2.1}, "Ba4": {"Vzz_1e21_V_per_m2": 6.44, "asymmetry": 0.82, "isotope": "137Ba", "quadrupole_coupling_size_MHz": 36.8, "highest_NQR_line_MHz": 20.3}, "Sr": {"Vzz_1e21_V_per_m2": -1.34, "asymmetry": 0.37, "isotope": "87Sr", "quadrupole_coupling_size_MHz": 9.88, "highest_NQR_line_MHz": 1.63}, "Pt1": {"Vzz_1e21_V_per_m2": 4.9, "asymmetry": 0.79, "Vzz_axis": "along b"}, "Pt2": {"Vzz_1e21_V_per_m2": -4.3, "asymmetry": 0.77, "Vzz_axis": "at 49° to its shortest bond (to Ba)"}}}, "ground_state": {"method": "r²SCAN", "program": "dft", "energy_above_hull_meV_per_atom": 27, "magnetic_order": "none"}, "notes_on_the_results": {"notes": ["By Löwdin's projections in the DFT code, Pt1's d orbitals hold 9.21 electrons, and dxy + dx²−y² − (dxz + dyz)/2 − dz² is 0.00, with z along the axis of Vzz; Pt2's d orbitals hold 9.22 electrons, and dxy + dx²−y² − (dxz + dyz)/2 − dz² is 0.00, with z along the axis of Vzz. These counts move charge from anions to cations, so they compare only between sites with like neighbours, and to about 0.03 electron. A positive imbalance makes Vzz more positive, but uneven p orbitals, which aren't counted, often outweigh it.", "The gradient at Pt1 and Pt2 is what is left of large parts that cancel.", "At Ba1, Ba2, Ba3, Ba4 and Sr, a coarser mesh of k-points may change the gradient by up to a quarter, or by 0.04 × 10²¹ V/m² where it is small.", "We haven't compared a gradient at Pt1 and Pt2 with measurement, so the known error doesn't cover it.", "Where the asymmetry is near 1, Vzz's sign and axis say little."]}, "run_times": {"this_property": ["r²SCAN single point with electric field gradients (13 atoms, 324 k-points): 45 s on 16 vCPUs (Intel Xeon).", "r²SCAN single point with electric field gradients on a coarser k-mesh as a check (13 atoms, 180 k-points): 98 s on 4 vCPUs (Intel Xeon).", "r²SCAN single point (13 atoms, 180 k-points): 32 s on 16 vCPUs (AMD EPYC).", "Together these used 27 vCPU-minutes."]}}